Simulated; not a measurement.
{"formula": "ZnGe2As3", "space_group": "Cc", "property": "plasma frequency and Fermi velocity", "method": {"name": "r²SCAN", "program": "The DFT code and BoltzTraP2 26.3.1", "known_error": "In our tests on 28 metals, its plasma frequencies missed the measured ones by 13% in the median and were mostly too high, most of all in the magnets Fe and FeSn, at 1.7 and 2.6 times the measured."}, "notes": ["BoltzTraP2 interpolated the bands from 227 irreducible k-points. The sums over the Fermi surface are at 300 K, without spin–orbit coupling. The plasma frequency is Drude's, unscreened. All electrons are taken to have one mean free path λ, which isn't calculated. Correlations that make electrons heavier are left out."], "values": {"plasma_frequency_eV": 2.62, "rms_fermi_velocity_1e5_m_per_s": 4.35, "resistivity_times_mean_free_path_1e-16_ohm_m2": 33.3, "lowest_plasma_frequency_eV": 1.74, "highest_plasma_frequency_eV": 3.5, "resistivity_times_mean_free_path_along_best_axis_1e-16_ohm_m2": 20.1, "resistivity_times_mean_free_path_along_worst_axis_1e-16_ohm_m2": 60.7}, "structure": {"cell": {"a": 6.85, "b": 11.912, "c": 7.395, "beta": 110.95}, "sites": [["Zn", "4a", 0, 0.085, 0], ["Ge", "4a", 0.0082, 0.2449, 0.5077], ["Ge", "4a", 0.012, 0.4169, 0.9937], ["As", "4a", 0.3883, 0.0835, 0.1234], ["As", "4a", 0.3944, 0.2473, 0.6408], ["As", "4a", 0.3933, 0.4206, 0.1436]], "relaxed_in": "r²SCAN", "starting_structure": "a calculated one from the Alexandria database"}, "ground_state": {"method": "r²SCAN", "program": "dft", "energy_above_hull_meV_per_atom": 123, "magnetic_order": "none"}, "notes_on_the_results": {"notes": ["The plasma frequency is 3.50 eV at 17° from the normal to the ab plane, 2.29 at 17° from a and 1.74 along b, with a root mean square of 2.62. On their own k-mesh, these sums have 0.32 states per eV and atom at the Fermi level.", "The resistivity times λ is 20.1 × 10⁻¹⁶ Ω m² at 11° from [101], 41.6 at 16° from [10−1] and 60.7 along b, with a harmonic mean of 33.3."]}, "run_times": {"this_property": ["r²SCAN single point with band energies, 3 runs (12 atoms, 180 k-points): from 27 s (bands at 88 k-points) to 53 s (bands at 320 k-points) on 16 vCPUs (Intel Xeon), summing to 1.9 min.", "BoltzTraP2, band interpolation and Boltzmann transport, 2 runs (12 atoms, 4 bands): 2 s (88 irreducible k-points) and 2 s (227 irreducible k-points) on 4 vCPUs (AMD EPYC).", "Together these used 31 vCPU-minutes."]}}